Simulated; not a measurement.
{"formula": "Na2Cr2USe6", "space_group": "C2/m", "property": "effective masses", "method": {"name": "r²SCAN without spin–orbit coupling or phonons, as the bare bands' conductivity masses, averaged over each edge's carriers at 300 K", "program": "The DFT code and BoltzTraP2 26.3.1", "known_error": "We have no test on magnets or on bands as narrow as its holes', whose masses depend strongly on the functional, and whose real carriers often hop as small polarons."}, "notes": ["A carrier's mass is the harmonic mean over directions.", "The distance to the next band is the least at one k-point, among the states within 0.1 eV of the edge.", "A density-of-states mass is that of one band with both spins which would hold as many carriers.", "The moments are held in their order, which a real crystal may have lost at 300 K. Another order, even of nearly the same energy, can halve or double a heavy mass.", "In reality an actinide's 5f bands are much changed by spin–orbit coupling and by correlation, which are left out, so the figures for any edge that is made of them are only a rough guide.", "Coordinates of k are in the reciprocal axes of the conventional cell.", "The remaining notes are on the crystal's structure and ground state.", "A partly filled 5f shell has several states in r²SCAN, and a calculation can end in one that is up to 0.1 eV per atom above the lowest, with another gap and another ranking of the magnetic orders.", "The ground state's moments on uranium are the spins alone, without the orbital moments that spin–orbit coupling brings. The real moments on uranium, and their order, may be quite different, or they may vanish.", "r²SCAN puts the filled 5f levels of uranium too high and the empty ones too low, so the real gap may be much wider than r²SCAN's.", "The ground state's two gaps alone don't show whether spin–orbit coupling has inverted the bands.", "r²SCAN can choose the wrong magnetic order, or give one to a crystal that really has none."], "caution": "Some of these results are doubtful; see the notes after them.", "structure": {"cell": {"a": 6.533, "b": 11.612, "c": 7.347, "beta": 106.9}, "sites": [["Na", "4g", 0, 0.1605, 0], ["Cr", "4h", 0, 0.3332, 0.5], ["U", "2c", 0, 0, 0.5], ["Se", "4i", 0.293, 0, 0.2869], ["Se", "8j", 0.2456, 0.1816, 0.7105]], "relaxed_in": "r²SCAN", "starting_structure": "a calculated one from the Alexandria database"}, "values": {"electron_mass_mₑ": 1.1, "electron_masses_by_direction_mₑ": {"along b": 0.78, "at 2° from a": 0.83, "at 2° from the normal to the ab plane": 5.0}, "electron_density_of_states_mass_mₑ": 1.3, "effective_density_of_conduction_states_at_300_K_per_cm3": 3.9e+19, "conduction_bottom_at": "near k = (0.63, 0, −0.17)", "distance_to_the_next_conduction_band_of_its_spin_eV": 0.49, "distance_to_the_conduction_bottom_of_the_other_spin_eV": 1.14, "hole_mass_mₑ": 3.2, "hole_masses_by_direction_mₑ": {"at 5° from a": 1.7, "along b": 4.8, "at 5° from the normal to the ab plane": 7.3}, "hole_density_of_states_mass_mₑ": 2.6, "effective_density_of_valence_states_at_300_K_per_cm3": 1.1e+20, "valence_top_at": "near k = (0.52, 0, −0.17)", "distance_to_the_next_valence_band_of_its_spin_eV": 0.08, "distance_to_the_valence_top_of_the_other_spin_eV": 0.79}, "ground_state": {"method": "r²SCAN", "program": "dft", "energy_above_hull_meV_per_atom": 8, "magnetic_order": "ferromagnetic", "kind_of_order_is_decided_in_this_method": false}, "notes_on_the_results": {"notes": ["HSE06 puts the valence top at Γ, so the holes' masses may differ from these.", "The gap of these bands, 0.28 eV, is well under HSE06's, 1.50, so their edges may be other states than the real ones, or have other shapes.", "The real crystal may be a metal, without these band edges.", "The remaining notes are on the crystal's structure and ground state.", "The magnetic order is undecided, since the lowest states are too close to rank with confidence."]}, "run_times": {"this_property": ["r²SCAN single point with band energies, 6 runs (11 atoms, 160 k-points, spin-polarised): from 12 s (bands at 2 k-points) to 1.9 min (bands at 320 k-points) on 16 vCPUs, summing to 6.2 min.", "BoltzTraP2, band interpolation and Boltzmann transport (11 atoms, 3 bands, 571 irreducible k-points): 5 s on 4 vCPUs (AMD EPYC).", "Together these used 99 vCPU-minutes."]}}